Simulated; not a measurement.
{"formula": "SrAu2S2", "space_group": "I4_1/amd", "property": "point defect", "of": {"defect": "Li on Sr's site"}, "method": {"name": "r²SCAN+rVV10 supercell at one k-point, searched from several starting structures in PBEsol, corrected for its size, and set against HSE06's band edges", "program": "VASP 6.6.1, with our DFT code for the band edges and the permittivity, and pydefect 0.10.1 for the correction", "known_error": "Twenty-four acceptors' levels were 0.26 eV from measured ones on average, and mostly too deep; formation energies were 0.5 eV off for Schottky and Frenkel pairs, nearly all in halides, and a like calculation of neutral oxygen vacancies was 0.8 eV off."}, "notes": ["Charges from +1 to −1 were calculated, in a supercell of 50 atoms whose images lie 11.6 Å apart. There, at one mean-value k-point, away from Γ, VASP relaxed nine defect structures with PBEsol, and then, with r²SCAN+rVV10, the best at each charge that the defect held. A relaxation stops, often at its first step in the second functional, once it is predicted to gain under 4 meV more in the first or 8 meV in the second, and that gain is counted. One that runs out of steps may have up to 50 meV left. The size correction (after Kumagai and Oba) uses a static permittivity of 10.6 to 13.2 by axis.", "The remaining notes are on the crystal's structure and ground state.", "The gap in r²SCAN+rVV10 is typically 20 to 30% too narrow, by our tests.", "With spin–orbit coupling a gap in r²SCAN+rVV10 is usually too narrow, so it needn't be nearer the real one than the gap without."], "caution": "Some of these results are doubtful; see the notes after them.", "values": {"host_band_gap_eV": 2.43, "stable_charges": [0, -1], "transition_levels": [{"charges": "0/-1", "above_valence_band_eV": 0.05, "below_conduction_band_eV": 2.37, "kind": "shallow acceptor"}], "formation_energy_with_fermi_level_at_valence_band_top_eV": {"0": 1.48, "-1": 1.53}, "formation_energy_with_fermi_level_in_mid_gap_eV": 0.31, "growth_for_these_energies": {"favours_the_defect": "most", "chemical_potentials_from_elements_at_0_K_eV": {"Li": -2.2, "Sr": -4.8}, "in_equilibrium_with": ["the phases into which the crystal would decompose, in its place", "elemental Au", "solid SrS from the Materials Project", "solid LiAuS from the Materials Project"]}}, "structure": {"origin_choice": 2, "cell": {"a": 6.139, "c": 12.59}, "sites": [["Sr", "4a", 0, 0.75, 0.125], ["Au", "8d", 0, 0, 0.5], ["S", "8e", 0, 0.25, 0.1123]], "relaxed_in": "r²SCAN+rVV10", "starting_structure": "a calculated one, made by putting other elements into a structure from the Materials Project or the Crystallography Open Database and relaxing it with the learned potential PET-OMat"}, "ground_state": {"method": "r²SCAN+rVV10", "program": "our DFT code", "energy_above_hull_meV_per_atom": 6, "magnetic_order": "none"}, "notes_on_the_results": {"notes": ["Aligned by the mean electrostatic potential, HSE06's valence-band top lies 0.41 eV below r²SCAN+rVV10's, and its conduction-band bottom 0.23 eV above r²SCAN+rVV10's, whose gap is 1.79 eV with the supercell's settings. These values leave out spin–orbit coupling, which narrows the ground state's gap by 0.19 eV. Unless it is said below, a deep level stays put while those edges move, so its depth changes by that edge's shift.", "The level (0/−1) is shallow: no deeper state of its hole was found by a search that began in PBEsol, and a hydrogen-like model with a calculated band mass of 0.59 free-electron masses binds it by roughly 0.053 eV.", "At a charge of −1, it has 3 S at 2.57 to 2.67 Å and 1 Au at 3.08 Å, where Sr had 6 S at 2.99 to 3.07 Å (of which 3 S are now 3.34 to 3.78 Å away), and lies 0.8 Å off the site.", "These energies put the crystal 6 meV per atom above its competing phases of other formulas, which is within the functional's error, so it is taken as level with them, which narrows the chemical potentials' range or fixes them.", "With the Fermi level less than 0.90 eV below the conduction-band bottom its energy is below zero, so it would form until it had pushed the Fermi level back.", "Only the nearest neighbours are listed, so longer bonds may be left out. HSE06 often makes so wide a gap too narrow, by a few tenths of an eV or, in the widest, by over 2 eV, so levels may lie further from one edge or both than is given, and one just inside the true gap may be missed. The edges' error also passes into the formation energies of charged states, and of those with a shallow or localised carrier."]}, "run_times": {"this_property": ["Our DFT code, r²SCAN single point, 2 runs (10 atoms): 11 s (36 k-points) and 11 s (144 k-points) on 4 vCPUs (AMD EPYC).", "Our DFT code, r²SCAN single point with band energies, 2 runs (10 atoms, 36 k-points): 9 s (bands at 19 k-points) and 16 s (bands at 49 k-points) on 4 vCPUs (AMD EPYC).", "Our DFT code, HSE06 single point with band energies (10 atoms, 75 k-points, bands at 2 k-points): 58 s on 16 vCPUs (AMD EPYC).", "Our DFT code, r²SCAN single point with band energies (10 atoms, 75 k-points, bands at 4 k-points): 7 s on 4 vCPUs (AMD EPYC).", "Our DFT code, r²SCAN DFPT Γ-point phonons, permittivity and Born charges with their ground state (10 atoms, 75 k-points, further k-points of its own for the field's response): 44 s on 16 vCPUs (AMD EPYC).", "pydefect, finite-size charge corrections, 7 runs: 2 s each on 4 vCPUs (Intel Xeon), summing to 14 s.", "Its runs, timed or not, include those on the perfect crystal, and any on an element, but not those behind its hull of competing phases."]}}